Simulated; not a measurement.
{"film": "Ru", "face": "Ru(10-11)", "precursor": "Ru(C2H5)Cp(CO)2", "co_reactants": ["H2"], "abbreviations": {"CpH": "cyclopentadiene, C5H6", "Cp": "cyclopentadienyl, C5H5"}, "about": "A calculated cycle of thermal atomic layer deposition (ALD), in growth on one face of the film itself, so it says nothing of nucleation on another material. Its values are calculated, and use a measurement only where they say so. The precursor and the process may never have been tried, and volatility wasn't calculated. * marks an adsorbed species, (g) a gas and (s) a solid. Formulas show which atoms are joined, and no multiple bonds.", "caveat": "In rev-vdW-DF2's tests of this slab with Cl, CO and an adatom, a finer k-mesh than the energies' moved an energy of adsorption by up to 0.02 eV (1.0%), a wider cell (where the site was the same) by 0.008 eV (0.4%), and more held layers by 0.09 eV (4.8%), where the percentages are of those energies' mean size.", "series": ["Thermal ALD on Ru(10-11) with H2, in which the metal's precursor changes", "Thermal ALD on Ru(10-11) from Ru(C2H5)Cp(CO)2, in which the co-reactant changes", "Thermal ALD from Ru(C2H5)Cp(CO)2 and H2, in which the film or its face changes"], "conditions": "Ru(C2H5)Cp(CO)2 at 10 Pa for 2 s, then H2 at 100 Pa for 10 s, each followed by 5 s in vacuum.", "method": {"slab": "The slab was cut from the crystal at rev-vdW-DF2's lattice (a = 2.711, c = 4.276 Å), and is 6.5 Å thick, with its lowest 50% of atoms held. In rev-vdW-DF2 its surface energy is 10% above that of the lowest face that was tried, (0001).", "dft": "Plane-wave PAW DFT in our DFT code. Each adsorbed fragment and each step was calculated alone on a slab about 11 to 14 Å wide. Learned potentials proposed poses and paths, and rev-vdW-DF2 gave the structures and the adsorbates' harmonic vibrations. r²SCAN+rVV10, optB88-vdW and RPBE are single points on those. optB88-vdW is close kin to rev-vdW-DF2, so their agreement shows little. RPBE has no dispersion, and can leave a molecule unbound on those structures, which acts as a false barrier to its landing, so its kinetics means little for bulky precursors.", "network": "The steps were listed by rule: the loss of each ligand, the scissions of small fragments, chosen transfers of H and of ligands, and the ways to volatile products. A step outside that list may be faster. A metal complex or silane that any of our cycles doses is taken only in the pose in which it lands, even where a step makes it on the face. Some have a form that is lower by 0.2 to about 2 eV, so such a step can be far too slow. A larger ligand breaks down only by the one or two routes that a rough search with the learned potential PET-MAD found easiest, and takes H in one order. That choice matters: for one Ru precursor, adding other cycles' carbon fragments cut the growth 7 to 600 times, and the precursor's own deposition thousands of times.", "rates": "Harmonic transition-state theory, on the adsorbates' own modes less a saddle's lowest, with those under 50 cm⁻¹ raised to that, and ideal gases with their full entropy. There's no tunnelling, and equivalent paths count once. Diffusion and a molecule's landing in its adsorbed state are assumed to have no barrier. An atom joins or leaves a solid, with no barrier, as a bare adatom. On a flat face a lone one usually lies well above the solid, so the last ligand may leave more easily at a real step or island. A metal atom can also do so with one of the face's O, as at a kink, and in a further run with one halogen. Either can give etching, which may or may not be real. Where DFT's layers of a compound film's own elements, or of Al or Zn, gather into islands, atoms also pass straight between those and the solids, which can speed etching as well as growth, though a step's values are a lone adatom's. Other atoms first have to leave theirs.", "simulation": "Our own mean-field rate equations, with 15 sites a nm² and nothing fitted to measurements, ran from the clean face for up to 100 cycles. Residues can go on building up for thousands, so even a growth that isn't marked as still changing may later fall, or stop. By-products never return, one with a metal, Si or B but no C or H leaves no faster than its vapour pressure in that functional allows (where it isn't also a reactant, and the calculated solids and 100 Pa of O2 can make it up; RPBE's is often many powers of ten above the others', and can give false etching), and the face keeps its structure. In a cycle, residues stay on top and block the face, and a solid that their chemical potentials favour is only noted. The precursor was also run by itself, on the steps that all its cycles on this face share, and once more with its metal's carbides, nitrides, oxides and phosphides free to grow and one atomic layer of the film within reach. Any carbon of its own can also become graphite, with no barrier, in a third such run, and in no other. In those three its own O, and its N except on a nitride, are crowded as its other fragments are. No other solid has a surface of its own, so the model can miss the growth of an oxide that ends a real window. The cycles ended sooner only where they repeated exactly, or were very slow to integrate. Any others are marked as still changing if their deposit varied by over 5% plus 0.005 atoms a nm² in the last 30, unless they swing. A swing's mean can depend on the time steps. Bare foreign adatoms that are under 1e-20 a site name no solid, unless the face also holds islands of them, or bare carbon chains.", "crowding": "A fragment's binding weakens as in DFT's layers of it, or of one with the same two or more atoms other than H, and steeply beyond the densest, which a small cell can make too sharp for a large ligand. Any other, and NH3, is raised by the layer's spreading pressure times its van der Waals footprint, and if it's volatile by at most its binding. Any attraction in DFT's layers is left out, unless single atoms gather into islands. A gas with a calculated vapour pressure counts as volatile above 1e-4 Pa, a sharp switch that can itself start or stop the growth. Only this cycle's own layers lend their curves, so another cycle on this face may crowd the same fragment differently. A molecule that may lie on top of the layer takes almost no room, so one that evaporates slowly can pile up past a layer. A metal complex's saddle is raised as its reactants are, and any other by the mean of its two sides. There are no hydrogen bonds between unlike species, so NH3 and H2O are hindered too much. In 5678 of our rev-vdW-DF2 calculations of a fragment or a saddle in a layer of another, made after this rule was chosen, the mean rise was 0.52 eV, and 0.80 eV by this rule, whose mean error was 0.50 eV (77% of the rises' mean size). 40% of those layers were of O, CO, Cl or F, and 75% on pure metals. A full layer can jam, since a step's products need their whole size in it, which can give a false lack of growth. Growth can be very sensitive to those sizes: making one residue 7% smaller cut one cycle's a hundredfold, and giving fragments that differ only in H their own sizes, in place of one, moved some onsets by over 200 K, in several functionals alike. The model also assumes that H crowds only H, that bare metal atoms crowd only each other, that a co-reactant's own O, N, halogen, Si, B, Al or Zn species crowd only each other (but for O beside a halide or oxide precursor), and that all the rest crowd each other. In DFT's layers those groups do crowd each other. The assumption stands in for a real layer's defects and for reactions on top of it, so the groups' amounts can add up to more than a real face holds. One further run has a single group. Where a layer was calculated in two cells, and its lone fragment binds more strongly in the wider one than in the narrower, that gain is left out, as is any smaller repulsion."}, "checks_against_measurements": ["This model missed our pass mark against published processes (70% of each outcome right, and temperatures within 50 K, better than guessing their median and 75% in order). So did an earlier version, whose cases guided its changes. It ran at its own doses, on flat faces, and is fitted to no case, but wasn't built blind to any. Growth counted, self-limited or not, at any temperature that the paper tried, unless one foreign solid stayed favoured. The figures are rev-vdW-DF2's. Its new cases are too few for a pass. Of 6 processes that grew the metal, it grew it in 3, but all of those are just old cases with one more dose. In 6 that grew an oxide or a nitride, it grew no metal, but nothing else either. For 7 precursors, its temperatures of decomposition were a mean 219 K from the published ones (42% of the absolute temperature; +162 K with its sign), or 120 K (23%; +40 K) if their carbon can become graphite, against 85 K for guessing their median. Many of the published ones are only upper bounds, and one is disputed. On the old cases, which are no test of the changes, it grew the metal in 19 of the 24 that did (RPBE in 4, and rev-vdW-DF2 in 2 if every adsorbate crowds every other), and wrongly in 3 of the 11 that didn't. It was off by 78 K (16%; +58 K) in 18 lowest reported temperatures of growth, against 47 K for guessing, and by 267 K (50%; +255 K) in 8 of decomposition, or 126 K (24%; +37 K) with graphite, against 86 K. Temperatures outside 50 to 650 °C count as those ends, and without graphite 9 of the 15 precursors didn't decompose below 650 °C. Most of the processes that grew the metal burn the ligands of Ru, Rh or Ir, and none confirms the model's growth from a chloride, or of a silicide or an aluminide.", "The model also missed our pass mark on published processes for Co, Cu, Ni, Pt, W and four nitrides, with no silicide or aluminide among them. They were listed beforehand, but the model was then changed after runs on closely related cycles, and a few weren't calculated. In rev-vdW-DF2 it grew the metal in 13 of 15 that did (7 if every adsorbate crowds every other, and 4 in RPBE), though two of those were only a Cu precursor's own decomposition. The count stayed at 13 until more of nitrogen's steps were added, which made it 14, but that came after these results had been seen, so the gain is no test. It grew the metal in just 2 of 12 more that had been set aside as poorer tests. It grew a conducting nitride in 2 of 10 that did, and only from 450 °C. Of 28 that gave an oxide, another nitride or nothing, it wrongly grew the conductor in 11 (4 with that crowding), and nothing in 14. With O₂ or O₃ as the only co-reactant, all 12 processes of Co, Cu, Ni and W really gave oxides, but it gave the metal in 7. It was off by a mean 122 K (23% of the absolute temperature; +89 K with its sign) in 11 lowest reported temperatures of growth, most of all on the nitrides, against 79 K for guessing their median. In 11 temperatures of decomposition, many only bounds and none on Cu or Ni, it was off by 264 K (51%; +264 K), or 135 K (26%; +84 K) with graphite, against 66 K. Those figures count as 650 °C the 2 that didn't grow below that, and the 7 that didn't decompose (1 with graphite).", "Against the tabulated enthalpies of 26 whole reactions of 12 precursors (halides, carbonyls and RuO₄), for each molecule of precursor, the mean absolute error was 1.57 eV (47% of the mean size) in rev-vdW-DF2, 1.59 (47%) in r²SCAN+rVV10, 1.94 (57%) in optB88-vdW and 1.76 (52%) in RPBE. Every one was too far uphill in every method, so the methods' spread doesn't show this error. VASP repeated three of them in all but RPBE, and was a further 0.05 to 0.36 eV uphill (2% to 13% of the error). In rev-vdW-DF2, 93 differences between them of over 0.3 eV (5.1 on average) were 15% off, and 95% had the right sign. So rev-vdW-DF2 missed our pass mark (0.5 eV and 15%). For 3 that burn two precursors' ligands, the mean absolute error was 5.53 eV (8.9% of the mean size) in rev-vdW-DF2, 4.46 (7.1%) in r²SCAN+rVV10, 5.67 (9.1%) in optB88-vdW and 4.88 (7.8%) in RPBE. So rev-vdW-DF2 missed our pass mark (the same).", "Against 15 barriers of small molecules on Ru, Rh, Ir and NiAl, derived from measurements (three are those of functionals that match molecular beams, one of them RPBE), the mean absolute error was 0.41 eV (46% of the mean size) in rev-vdW-DF2, 0.50 (55%) in r²SCAN+rVV10, 0.35 (39%) in optB88-vdW and 0.16 (18%) in RPBE. On average rev-vdW-DF2 put the 7 from the gas 0.56 eV (77%) too low, the 5 splittings on the surface 0.29 eV (31%) too low and the 3 recombinations 0.28 eV (22%) too high. In rev-vdW-DF2, 29 differences between them of over 0.2 eV (0.87 on average) were 58% off, and 86% had the right sign. So rev-vdW-DF2 missed our pass mark (0.2 eV and 25%, with differences under 50% off and 85% right in sign). RPBE met it. Trends between faces are barely tested. No measured case had a halogen, a precursor or a large ligand, or was on Mo or a silicide.", "Against 9 binding energies of H, O and small molecules on Ru, Rh and Ir, derived from measurements, the mean absolute error was 0.33 eV (29% of the mean size) in rev-vdW-DF2, 0.49 (43%) in r²SCAN+rVV10, 0.33 (29%) in optB88-vdW and 0.29 (25%) in RPBE. In rev-vdW-DF2, all of them were too strong. RPBE's error is mostly that of NH₃ and two alkanes, which it binds too weakly or not at all. In rev-vdW-DF2, 7 differences between them of over 0.2 eV (0.61 on average) were 25% off, and 100% had the right sign. So rev-vdW-DF2 missed our pass mark (0.2 eV and 25%, with differences under 50% off and 85% right in sign). Trends between faces are barely tested. No measured case had a halogen, a precursor or a large ligand, or was on Mo or a compound."], "this_network": {"fragments": 77, "steps": {"with a saddle": 114, "with no saddle on their lowest proposed path": 1, "with an estimated top": 3}, "layers": 13}, "how_steps_are_given": "Each functional's list is the reaction energy and the barrier (electronic, in eV), and log10 of the rate constant per second at 200, 300 and 400 °C. All are for the bare face, and count from reactants that lie apart, so crowding changes them. A rate is the constant times each reactant's coverage, and a landing's is for one site at its dose's pressure. The bonds and the prefactor are rev-vdW-DF2's, and the prefactor goes with the electronic barrier at 300 °C. The lists of fastest steps rank only scissions, chosen transfers and desorption, and not additions or most other reverse steps, which may be faster.", "cycle": {"simulation": "rev-vdW-DF2's at 625 °C", "outcome": "self-limited growth, with solid C favoured", "its last cycle's balance for each Ru atom, to two figures, without traces but with side reactions, which an endless supply of gas can make huge": "Ru(C2H5)Cp(CO)2(g) + 0.63 H2(g) → Ru(s) + 1.3 C2H4(g) + 1.9 C2H2(g) + 2 CO(g) + 0.51 CH4(g)", "route": "One closed route along that cycle's net flows, for one unit of Ru. Others run beside it, so its net reaction needn't be the balance. On balance this route takes up no H2.", "net": {"reaction": "Ru(C2H5)Cp(CO)2(g) → Ru(s) + 3/2 C2H4(g) + 2 C2H2(g) + 2 CO(g)", "electronic energy, and free energy at 200, 300 and 400 °C with each gas at 1 bar, in eV": {"rev-vdW-DF2": [6.85, 3.07, 2.37, 1.67], "r²SCAN+rVV10": [7.34, 3.57, 2.87, 2.17], "optB88-vdW": [6.65, 2.88, 2.17, 1.47], "RPBE": [6.04, 2.27, 1.57, 0.87]}, "agreement": "The functionals agree on the sign at 300 °C, where they differ by up to 1.30 eV, or 58% of its mean size.", "by_other_methods": {"about": "Enthalpy at 298 K, partly from measurement. The gases and the solid's free atoms are in each method, in Gaussians, with rev-vdW-DF2's vibrations. The atoms condense by their elements' measured enthalpies of sublimation (CRC Handbook, 2000), and a compound forms from its elements in rev-vdW-DF2. It has no spin–orbit coupling, whose lowering of a heavy atom would put deposition further downhill. No rate or simulation uses it. Against the tabulated enthalpies of 12 reductions of gaseous halides and oxides by H₂, the mean absolute error was 0.46 eV (20% of the mean size) in ωB97M-V, 0.55 (23%) in ωB97M(2) and 0.35 (15%) in CCSD(T). So ωB97M-V missed our pass mark (0.5 eV and 15%). On the 26 reactions by which the slabs' methods were checked, the mean absolute error was 0.72 eV (21% of the mean size) in ωB97M-V, 0.85 (25%) in ωB97M(2) and 0.32 (9.4%) in CCSD(T). On the 3 that burn ligands, the mean absolute error was 1.68 eV (2.7% of the mean size) in ωB97M-V, 1.68 (2.7%) in ωB97M(2) and 0.32 (2.1%) in CCSD(T) (on the 1 that gave a value). No scored case had Rh or Ir.", "enthalpy_at_25_°C_eV": {"CCSD(T)": 5.55, "ωB97M-V": 5.24, "ωB97M(2)": 6.06}}}, "doses": [{"dose": "Ru(C2H5)Cp(CO)2", "sum": "Ru(C2H5)Cp(CO)2(g) → Ru(s) + CCHCHC* + C2H4(g) + 1/2 C2H2(g) + 2 CO(g) + 3/2 H2(g)", "steps": [{"step": "Ru(C2H5)Cp(CO)2(g) → Ru(C2H5)Cp(CO)2*", "rev-vdW-DF2": [-3.6, 0.0, 3.7, 3.7, 3.6], "r²SCAN+rVV10": [-4.15, 0.0, 3.7, 3.7, 3.6], "optB88-vdW": [-3.28, 0.0, 3.7, 3.7, 3.6], "RPBE": [-0.73, 0.0, 3.7, 3.5, 2.5]}, {"step": "Ru(C2H5)Cp(CO)2* → Ru(cyclo[CCHCHCHCH])(C2H5)(CO)2* + H*", "rev-vdW-DF2": [-1.54, 0.13, 13.0, 13.1, 13.1], "r²SCAN+rVV10": [-1.69, 0.07, 13.0, 13.1, 13.1], "optB88-vdW": [-1.5, 0.23, 12.3, 12.5, 12.6], "RPBE": [-1.41, 0.28, 11.7, 12.0, 12.2], "bonds_at_the_saddle": "C–H 1.54 Å", "log10_prefactor": 14.3}, {"step": "Ru(cyclo[CCHCHCHCH])(C2H5)(CO)2* → Ru(C2H5)(CO)2* + cyclo[CCHCHCHCH]*", "rev-vdW-DF2": [0.03, 0.88, 5.0, 6.6, 7.8], "r²SCAN+rVV10": [-0.05, 0.95, 4.2, 6.0, 7.2], "optB88-vdW": [0.13, 0.83, 5.5, 7.1, 8.2], "RPBE": [0.0, 0.63, 7.6, 8.8, 9.6], "bonds_at_the_saddle": "Ru–C 3.21 Å", "log10_prefactor": 14.3}, {"step": "Ru(C2H5)(CO)2* → Ru(C2H5)(CO)* + CO*", "rev-vdW-DF2": [-0.13, 0.09, 11.9, 12.0, 12.2], "r²SCAN+rVV10": [-0.07, 0.12, 11.6, 11.8, 11.9], "optB88-vdW": [-0.09, 0.07, 12.2, 12.3, 12.4], "RPBE": [-0.21, 0.01, 12.8, 12.8, 12.8], "bonds_at_the_saddle": "Ru–C 2.79 Å", "log10_prefactor": 12.9}, {"step": "cyclo[CCHCHCHCH]* → CHCHCHCCH*", "rev-vdW-DF2": [-0.46, 0.46, 8.4, 9.3, 9.8], "r²SCAN+rVV10": [-0.54, 0.48, 8.2, 9.1, 9.7], "optB88-vdW": [-0.4, 0.49, 8.1, 9.0, 9.6], "RPBE": [-0.42, 0.47, 8.4, 9.2, 9.8], "bonds_at_the_saddle": "C–C 1.89 Å", "log10_prefactor": 13.3}, {"step": "Ru(C2H5)(CO)* → Ru(C2H5)* + CO*", "rev-vdW-DF2": [-0.28, 0.07, 12.1, 12.3, 12.5], "r²SCAN+rVV10": [-0.21, 0.11, 11.7, 11.9, 12.1], "optB88-vdW": [-0.36, 0.0, 13.0, 13.1, 13.1], "RPBE": [-0.51, 0.0, 13.0, 13.1, 13.1], "bonds_at_the_saddle": "Ru–C 2.53 Å", "log10_prefactor": 12.9}, {"step": "CHCHCHCCH* → CHCCHCHC* + H*", "rev-vdW-DF2": [-0.4, 0.37, 10.4, 10.9, 11.3], "r²SCAN+rVV10": [-0.46, 0.38, 10.2, 10.8, 11.2], "optB88-vdW": [-0.36, 0.38, 10.2, 10.8, 11.2], "RPBE": [-0.41, 0.36, 10.4, 11.0, 11.4], "bonds_at_the_saddle": "C–H 1.61 Å", "log10_prefactor": 14.2}, {"step": "CHCCHCHC* → CCHCHC* + CH*", "rev-vdW-DF2": [-1.01, 0.57, 7.2, 8.2, 9.0], "r²SCAN+rVV10": [-1.15, 0.56, 7.3, 8.3, 9.0], "optB88-vdW": [-0.9, 0.65, 6.3, 7.5, 8.3], "RPBE": [-0.92, 0.62, 6.7, 7.8, 8.5], "bonds_at_the_saddle": "C–C 1.89 Å", "log10_prefactor": 13.2}, {"step": "Ru(C2H5)* → Ru(C2H4)* + H*", "rev-vdW-DF2": [-0.32, 0.28, 10.3, 10.7, 10.9], "r²SCAN+rVV10": [-0.42, 0.25, 10.6, 10.9, 11.1], "optB88-vdW": [-0.24, 0.37, 9.3, 9.9, 10.2], "RPBE": [-0.1, 0.43, 8.7, 9.3, 9.8], "bonds_at_the_saddle": "C–H 1.56 Å", "log10_prefactor": 13.1}, {"step": "Ru(C2H4)* → Ru* + C2H4*", "note": "Its top is the highest of several saddles.", "rev-vdW-DF2": [-0.1, 0.36, 8.7, 9.3, 9.7], "r²SCAN+rVV10": [-0.11, 0.33, 9.1, 9.5, 9.9], "optB88-vdW": [-0.01, 0.44, 7.9, 8.6, 9.0], "RPBE": [0.25, 0.7, 5.1, 6.3, 7.1], "bonds_at_the_saddle": "Ru–C 2.23 Å", "log10_prefactor": 12.4}, {"step": "C2H4* → C2H4(g)", "rev-vdW-DF2": [1.64, 1.64, -0.6, 2.4, 4.5], "r²SCAN+rVV10": [1.9, 1.9, -3.4, 0.1, 2.6], "optB88-vdW": [1.51, 1.51, 0.8, 3.6, 5.5], "RPBE": [0.77, 0.77, 8.6, 10.1, 11.0], "log10_prefactor": 16.9}, {"step": "CO* → CO(g)", "times": "2", "rev-vdW-DF2": [2.19, 2.19, -6.9, -2.9, -0.2], "r²SCAN+rVV10": [2.37, 2.37, -8.8, -4.5, -1.5], "optB88-vdW": [2.07, 2.07, -5.6, -1.8, 0.7], "RPBE": [1.63, 1.63, -0.9, 2.0, 4.0], "log10_prefactor": 16.3}, {"step": "CH* → C* + H*", "times": "1/2", "rev-vdW-DF2": [-0.12, 0.9, 5.1, 6.6, 7.6], "r²SCAN+rVV10": [-0.23, 0.88, 5.3, 6.8, 7.8], "optB88-vdW": [-0.03, 1.01, 4.0, 5.7, 6.8], "RPBE": [-0.03, 0.97, 4.4, 6.0, 7.1], "bonds_at_the_saddle": "C–H 1.47 Å", "log10_prefactor": 14.5}, {"step": "CH* + C* → CHC*", "times": "1/2", "rev-vdW-DF2": [1.05, 1.58, -3.8, -0.8, 1.3], "r²SCAN+rVV10": [1.2, 1.72, -5.2, -2.0, 0.2], "optB88-vdW": [0.97, 1.55, -3.5, -0.6, 1.4], "RPBE": [0.96, 1.52, -3.1, -0.3, 1.7], "bonds_at_the_saddle": "C–C 1.92 Å", "log10_prefactor": 13.1}, {"step": "CHC* + H* → C2H2*", "times": "1/2", "rev-vdW-DF2": [0.27, 0.83, 4.2, 5.8, 6.9], "r²SCAN+rVV10": [0.35, 0.93, 3.2, 5.0, 6.2], "optB88-vdW": [0.2, 0.78, 4.8, 6.3, 7.3], "RPBE": [0.2, 0.81, 4.5, 6.0, 7.1], "bonds_at_the_saddle": "C–H 1.49 Å", "log10_prefactor": 13.1}, {"step": "C2H2* → C2H2(g)", "times": "1/2", "rev-vdW-DF2": [3.41, 3.41, -19.1, -12.9, -8.5], "r²SCAN+rVV10": [3.71, 3.71, -22.4, -15.6, -10.8], "optB88-vdW": [3.18, 3.18, -16.7, -10.9, -6.8], "RPBE": [2.61, 2.61, -10.7, -5.9, -2.6], "log10_prefactor": 17.1}, {"step": "2 H* → H2*, with no saddle by assumption", "times": "3/2", "note": "Many starts of H2* fell apart as they relaxed on the learned potential PET-MAD, so the simulation lets it split and rejoin with no saddle, beside any path that has one. DFT didn't test that.", "reaction_energy_eV": {"rev-vdW-DF2": 0.81, "r²SCAN+rVV10": 0.92, "optB88-vdW": 0.74, "RPBE": 0.74}}, {"step": "H2* → H2(g)", "times": "3/2", "rev-vdW-DF2": [0.53, 0.53, 9.0, 9.9, 10.5], "r²SCAN+rVV10": [0.68, 0.68, 7.4, 8.6, 9.4], "optB88-vdW": [0.47, 0.47, 9.6, 10.4, 10.9], "RPBE": [0.32, 0.32, 11.3, 11.8, 12.1], "log10_prefactor": 14.6}, {"step": "Ru* → Ru(s)", "reaction_energy_eV": {"rev-vdW-DF2": -0.82, "r²SCAN+rVV10": -0.86, "optB88-vdW": -0.75, "RPBE": -0.7}}]}, {"dose": "H2", "sum": "CCHCHC* + 3/2 H2(g) → 1/2 C2H4(g) + 3/2 C2H2(g)", "steps": [{"step": "CCHCHC* → 2 CHC*", "rev-vdW-DF2": [0.2, 1.47, -1.1, 1.5, 3.4], "r²SCAN+rVV10": [0.11, 1.52, -1.6, 1.1, 3.0], "optB88-vdW": [0.28, 1.5, -1.4, 1.2, 3.1], "RPBE": [0.21, 1.53, -1.7, 1.0, 2.9], "bonds_at_the_saddle": "C–C 2.02 Å", "log10_prefactor": 14.5}, {"step": "H2(g) → H2*", "times": "3/2", "rev-vdW-DF2": [-0.53, 0.0, 5.8, 5.7, 5.7], "r²SCAN+rVV10": [-0.68, 0.0, 5.8, 5.7, 5.7], "optB88-vdW": [-0.47, 0.0, 5.8, 5.7, 5.7], "RPBE": [-0.32, 0.0, 5.8, 5.7, 5.7]}, {"step": "H2* → 2 H*, with no saddle by assumption", "times": "3/2", "note": "Many starts of H2* fell apart as they relaxed on the learned potential PET-MAD, so the simulation lets it split and rejoin with no saddle, beside any path that has one. DFT didn't test that.", "reaction_energy_eV": {"rev-vdW-DF2": -0.81, "r²SCAN+rVV10": -0.92, "optB88-vdW": -0.74, "RPBE": -0.74}}, {"step": "CHC* + H* → C2H2*", "times": "2", "values": "as above"}, {"step": "C2H2* + H* → CH2CH*", "times": "1/2", "rev-vdW-DF2": [0.68, 0.76, 4.7, 6.3, 7.3], "r²SCAN+rVV10": [0.77, 0.88, 3.6, 5.3, 6.4], "optB88-vdW": [0.56, 0.67, 5.8, 7.1, 8.0], "RPBE": [0.54, 0.74, 5.1, 6.5, 7.5], "bonds_at_the_saddle": "C–H 1.52 Å", "log10_prefactor": 13.0}, {"step": "CH2CH* + H* → C2H4*", "times": "1/2", "rev-vdW-DF2": [0.28, 0.62, 6.2, 7.4, 8.2], "r²SCAN+rVV10": [0.34, 0.69, 5.6, 6.8, 7.7], "optB88-vdW": [0.21, 0.62, 6.3, 7.4, 8.2], "RPBE": [0.24, 0.66, 5.9, 7.1, 8.0], "bonds_at_the_saddle": "C–H 1.53 Å", "log10_prefactor": 12.9}, {"step": "C2H4* → C2H4(g)", "times": "1/2", "values": "as above"}, {"step": "C2H2* → C2H2(g)", "times": "3/2", "values": "as above"}]}]}, "competing_reactions": {"fastest_steps_of_each_reactant_and_ligand": {"Ru(C2H5)Cp(CO)2*": [{"step": "Ru(C2H5)Cp(CO)2* → Ru(cyclo[CCHCHCHCH])(C2H5)(CO)2* + H*", "values": "as above"}, {"step": "Ru(C2H5)Cp(CO)2* → Ru(C2H5)(CO)2* + (Cp)*", "note": "Its top is the highest of several saddles.", "rev-vdW-DF2": [-1.52, 0.24, 10.7, 11.1, 11.4], "r²SCAN+rVV10": [-1.71, 0.27, 10.5, 11.0, 11.3], "optB88-vdW": [-1.42, 0.24, 10.8, 11.2, 11.5], "RPBE": [-1.45, 0.28, 10.4, 10.9, 11.2], "bonds_at_the_saddle": "Ru–C 2.17 Å", "log10_prefactor": 13.3}, {"step": "Ru(C2H5)Cp(CO)2* → Ru(C2H5)Cp(CO)* + CO*", "rev-vdW-DF2": [0.4, 8.3, 9.1, 9.7], "r²SCAN+rVV10": [-1.3, 0.44, 7.9, 8.8, 9.5], "optB88-vdW": [0.25, 10.0, 10.5, 10.9], "RPBE": [-1.4, 0.18, 10.7, 11.1, 11.4], "bonds_at_the_saddle": "Ru–C 2.17 Å", "log10_prefactor": 12.7}, {"step": "Ru(C2H5)Cp(CO)2* → Ru(C2H5)Cp(CO)2(g)", "rev-vdW-DF2": [3.6, 3.6, -18.7, -11.9, -7.2], "r²SCAN+rVV10": [4.15, 4.15, -24.6, -16.8, -11.3], "optB88-vdW": [3.28, 3.28, -15.4, -9.2, -4.9], "RPBE": [0.73, 0.73, 11.8, 13.1, 13.1], "log10_prefactor": 19.7}], "H2*": [{"step": "H2* → 2 H*", "rev-vdW-DF2": [-0.81, 0.03, 13.0, 13.1, 13.1], "r²SCAN+rVV10": [-0.92, 0.02, 13.0, 13.1, 13.1], "optB88-vdW": [-0.74, 0.05, 12.9, 12.9, 12.9], "RPBE": [-0.74, 0.04, 13.0, 13.0, 13.0], "bonds_at_the_saddle": "H–H 1.07 Å", "log10_prefactor": 13.3}, {"step": "H2* → H2(g)", "values": "as above"}], "C2H5*": [{"step": "C2H5* → C2H4* + H*", "rev-vdW-DF2": [-0.48, 0.23, 11.5, 11.7, 11.9], "r²SCAN+rVV10": [-0.56, 0.21, 11.7, 11.8, 12.0], "optB88-vdW": [-0.41, 0.31, 10.6, 11.0, 11.3], "RPBE": [-0.31, 0.36, 10.1, 10.6, 10.9], "bonds_at_the_saddle": "C–H 1.52 Å", "log10_prefactor": 13.7}, {"step": "C2H5* → CH3CH* + H*", "rev-vdW-DF2": [-0.51, 0.26, 11.4, 11.7, 11.9], "r²SCAN+rVV10": [-0.56, 0.27, 11.3, 11.6, 11.9], "optB88-vdW": [-0.43, 0.32, 10.8, 11.2, 11.5], "RPBE": [-0.5, 0.28, 11.2, 11.5, 11.8], "bonds_at_the_saddle": "C–H 1.56 Å", "log10_prefactor": 14.0}, {"step": "C2H5* → CH2* + CH3*", "rev-vdW-DF2": [-0.52, 0.92, 4.0, 5.6, 6.8], "r²SCAN+rVV10": [-0.63, 0.98, 3.3, 5.1, 6.3], "optB88-vdW": [-0.39, 0.94, 3.8, 5.5, 6.6], "RPBE": [-0.31, 0.97, 3.4, 5.1, 6.4], "bonds_at_the_saddle": "C–C 2.05 Å", "log10_prefactor": 13.7}], "(Cp)*": [{"step": "(Cp)* → cyclo[CCHCHCHCH]* + H*", "rev-vdW-DF2": [0.01, 0.65, 7.5, 8.5, 9.2], "r²SCAN+rVV10": [-0.04, 0.68, 7.2, 8.2, 9.0], "optB88-vdW": [0.06, 0.69, 7.1, 8.1, 8.9], "RPBE": [0.04, 0.68, 7.2, 8.2, 9.0], "bonds_at_the_saddle": "C–H 1.65 Å", "log10_prefactor": 14.2}, {"step": "(Cp)* → CHCHCHCHCH*", "rev-vdW-DF2": [-0.06, 0.56, 7.4, 8.4, 9.1], "r²SCAN+rVV10": [-0.18, 0.58, 7.2, 8.2, 8.9], "optB88-vdW": [0.01, 0.6, 7.0, 8.1, 8.8], "RPBE": [-0.07, 0.58, 7.2, 8.2, 9.0], "bonds_at_the_saddle": "C–C 1.94 Å", "log10_prefactor": 13.3}], "CO*": [{"step": "CO* → C* + O*", "rev-vdW-DF2": [-0.78, 1.51, -3.3, -0.5, 1.4], "r²SCAN+rVV10": [-0.95, 1.5, -3.2, -0.5, 1.4], "optB88-vdW": [-0.69, 1.59, -4.1, -1.3, 0.8], "RPBE": [-0.52, 1.73, -5.6, -2.5, -0.3], "bonds_at_the_saddle": "C–O 1.76 Å", "log10_prefactor": 12.7}, {"step": "CO* → CO(g)", "values": "as above"}]}, "the_precursor_alone": {"about": "One dose and purge of the precursor on the clean face at 400 °C, in rev-vdW-DF2's simulation.", "gases_given_off_less_taken_up_per_nm2": {"H2(g)": 7.1, "CO(g)": 6.3, "Ru(C2H5)Cp(CO)2(g)": -3.1, "C2H4(g)": 2.1}, "left_on_each_nm2": {"CCHCHC*": 4.4, "C2*": 0.079}, "one_of_its_routes": "Ru(C2H5)Cp(CO)2(g) → Ru(s) + 5/4 CCHCHC* + C2H4(g) + 2 CO(g) + 7/4 H2(g)", "steps": [{"step": "Ru(C2H5)Cp(CO)2(g) → Ru(C2H5)Cp(CO)2*", "values": "as above"}, {"step": "Ru(C2H5)Cp(CO)2* → Ru(cyclo[CCHCHCHCH])(C2H5)(CO)2* + H*", "values": "as above"}, {"step": "Ru(cyclo[CCHCHCHCH])(C2H5)(CO)2* → Ru(C2H5)(CO)2* + cyclo[CCHCHCHCH]*", "values": "as above"}, {"step": "Ru(C2H5)(CO)2* → Ru(C2H5)(CO)* + CO*", "values": "as above"}, {"step": "cyclo[CCHCHCHCH]* → CHCHCHCCH*", "values": "as above"}, {"step": "Ru(C2H5)(CO)* → Ru(C2H5)* + CO*", "values": "as above"}, {"step": "CHCHCHCCH* → CHCCHCHC* + H*", "values": "as above"}, {"step": "CHCCHCHC* → CCHCHC* + CH*", "values": "as above"}, {"step": "Ru(C2H5)* → Ru(C2H4)* + H*", "values": "as above"}, {"step": "Ru(C2H4)* → Ru* + C2H4*", "values": "as above"}, {"step": "C2H4* → C2H4(g)", "values": "as above"}, {"step": "CO* → CO(g)", "times": "2", "values": "as above"}, {"step": "CH* → C* + H*", "times": "1/2", "values": "as above"}, {"step": "CH* + C* → CHC*", "times": "1/2", "values": "as above"}, {"step": "2 CHC* → CCHCHC*", "times": "1/4", "rev-vdW-DF2": [-0.2, 1.27, -0.8, 1.6, 3.3], "r²SCAN+rVV10": [-0.11, 1.41, -2.3, 0.4, 2.2], "optB88-vdW": [-0.28, 1.22, -0.3, 2.0, 3.6], "RPBE": [-0.21, 1.32, -1.3, 1.1, 2.9], "bonds_at_the_saddle": "C–C 2.02 Å", "log10_prefactor": 12.8}, {"step": "2 H* → H2*, with no saddle by assumption", "times": "7/4", "values": "as above"}, {"step": "H2* → H2(g)", "times": "7/4", "values": "as above"}, {"step": "Ru* → Ru(s)", "values": "as above"}]}, "by_thermodynamics": {"about": "Each reactant's most favourable overall reaction by itself or with the film, whatever its rate, among the calculated solids and this network's gases, by rev-vdW-DF2's free energy at 300 °C.", "Ru(C2H5)Cp(CO)2": {"reaction": "Ru(C2H5)Cp(CO)2(g) → Ru(s) + 11/2 C(s) + CO2(g) + 5/2 CH4(g)", "electronic energy, and free energy at 200, 300 and 400 °C with each gas at 1 bar, in eV": {"rev-vdW-DF2": [-3.8, -5.16, -5.42, -5.66], "r²SCAN+rVV10": [-3.84, -5.2, -5.46, -5.7], "optB88-vdW": [-3.78, -5.14, -5.4, -5.64], "RPBE": [-3.04, -4.4, -4.66, -4.9]}, "agreement": "The functionals agree on the sign at 300 °C, where they differ by up to 0.80 eV, or 15% of its mean size."}, "H2": "none"}, "decomposition_in_the_gas": {"method": "Single points in Gaussian bases in our DFT code, on PBE0-D3(BJ) structures, for the single steps that a search with the learned potential OrbMol-v2 found likeliest. Saddles have transition-state theory's rates, and bonds that break without one a ceiling, from rejoining at every collision. The rates are for 10 Pa of the vapour in 100 Pa of N2, and are forward ones alone, so less is lost where the products rejoin. Surfaces, chains and routes of several steps aren't counted, and can be far faster. Against 5 measured rates of silanes' and aluminium alkyls' eliminations at high pressure, the rates were off by a mean factor of 18.1 in ωB97M-V, 19.8 in PBE0-D3(BJ) and 86.0 in r²SCAN-D4. As free-energy barriers, in ωB97M-V, 8 differences between them of over 0.2 eV (0.68 on average) were 29% off, and 100% had the right sign. So ωB97M-V missed our pass mark (tenfold, with differences under 50% off and 85% right in sign). No transition metal's rate was checked, nor the slowing at low pressure. These rates aren't in the simulation.", "Ru(C2H5)Cp(CO)2": {"fastest_at_400_°C": "Ru(C2H5)Cp(CO)2 → Ru(C2H5)Cp(CO) + CO", "doubts": ["Some of these results are doubtful; see the notes after them."], "log10 of a ceiling on the calculated channels' forward rate per second at 200, 300 and 400 °C": {"ωB97M-V": [3.2, 5.5, 6.3], "PBE0-D3(BJ)": [0.2, 3.3, 5.4], "r²SCAN-D4": [-1.3, 2.2, 4.7], "ωB97M(2)": [2.0, 4.7, 6.1], "CCSD(T)": [2.4, 5.0, 6.2]}, "notes_on_the_results": {"doubts": ["In Ru(C2H5)Cp(CO) a C–H bond fills the empty site, and has to be displaced for the products to rejoin, so the ceiling may be far too high."]}}, "H2": {"fastest_at_400_°C": "H2 → 2 H", "log10 of a ceiling on the calculated channels' forward rate per second at 200, 300 and 400 °C": {"ωB97M-V": [-39.8, -31.6, -25.8], "PBE0-D3(BJ)": [-38.0, -30.1, -24.5], "r²SCAN-D4": [-39.4, -31.3, -25.6], "ωB97M(2)": [-39.8, -31.6, -25.8], "CCSD(T)": [-40.2, -31.9, -26.1]}}}}, "simulated_growth": {"about": "Simulated every 25 °C. Growth is the metal's atoms a nm² in the last cycle, and counts from 0.15. It's unlimited, as in chemical vapour deposition, if it's over 30 or if a dose of the precursor by itself still deposits over a quarter as much after 200 to 1,900 s of it, on the shared steps, which lack any traps or routes that this cycle's add. That deposit may then still be changing, by tenfold or more. What one reactant deposits otherwise is named at about that share, and etching is a net loss of the metal. Such rates assume an endless supply of gas. Self-limited growth needn't be saturated, since the cycle may clear the residues that stop a reactant by itself. A window is where growth is self-limited, the metal's share of the deposit is within 9 at.% of the film's, the precursor doesn't go on depositing with its residues, and no foreign solid is named. One is named only if it's favoured at the end of every dose (in unlimited growth, of the precursor's), among the elements and the incomplete set of compounds, nearly all binary, that were calculated. The face also has to hold over one atom a nm² of each of its foreign elements, even if only in whole ligands, so a solid may be favoured within a window too. Of several, the one that gains most for each of its atoms is named, though another may be more stable. All four functionals put every checked deposition from a halide, a carbonyl or RuO4 too far uphill, by about half of its enthalpy's mean size, so a lack of growth, or etching, may be false even where they agree.", "doubt": "The precursor's carbon has no sink in the model's main runs, so any that stays shuts the face, and limits the growth by assumption. A lack of deposition by the precursor alone, or a window's upper end, is therefore no sign that it's stable. In the other limit, if its carbon can also become graphite with no barrier, which may be too easy, the precursor alone first goes on depositing at 325 °C in rev-vdW-DF2. Only bare C atoms and chains become graphite, so any other fragments can jam the face, and delay that by over 100 K.", "rev-vdW-DF2": {"outcomes": {"50 to 600 °C": "no growth of Ru, with solid C favoured", "625 to 650 °C": "self-limited growth, with solid C favoured"}, "°C": [100, 150, 200, 250, 300, 350, 400], "Ru in a cycle": [0, 0, 0, 0, 0, 0, 0.0059], "Ru from the precursor alone, with no sink for its carbon": [0, 0, 0, 0, 0, 0, 0], "Ru from the precursor alone, if its residues can form solids, and its carbon graphite, with no barrier": [0, 0, 0, 0, 0.026, 4.5, 6.3], "C left in broken ligands by its first dose": [12, 17, 17, 18, 18, 18, 18], "at_400_°C_where_the_cycles_give_no_growth": {"left_on_each_nm2": {"CCHCHC*": 4.4, "C2*": 0.099}, "most_limiting_step": "CH3* + H* → CH4*, in the dose and purge of H2. Its barrier on the bare face is 1.25 eV. Made ten times faster both ways, it raises the growth a few cycles later from 0.0059 to 0.031, the most of 16 tried that pile up no residue. Over the last 20 of 200 more cycles the mean growth is 0.031 with that haste, and 0.0059 without."}}, "r²SCAN+rVV10": {"outcomes": {"50 to 575 °C": "no growth of Ru, with solid C favoured", "600 to 650 °C": "self-limited growth, with solid C favoured"}, "°C": [100, 150, 200, 250, 300, 350, 400], "Ru in a cycle": [0, 0, 0, 0, 0, 0.0074, 0.018], "Ru from the precursor alone, with no sink for its carbon": [0, 0, 0, 0, 0, 0, 0], "Ru from the precursor alone, if its residues can form solids, and its carbon graphite, with no barrier": [0, 0, 0, 0, 0, 0.3, 4.6], "C left in broken ligands by its first dose": [10, 16, 17, 17, 18, 18, 18], "at_400_°C_where_the_cycles_give_no_growth": {"left_on_each_nm2": {"CCHCHC*": 4.4, "C2*": 0.058}, "most_limiting_step": "CH3* + H* → CH4*, in the dose and purge of H2. Its barrier on the bare face is 1.42 eV. Made ten times faster both ways, it raises the growth a few cycles later from 0.018 to 0.079, the most of 15 tried that pile up no residue. Over the last 20 of 200 more cycles the mean growth is 0.079 with that haste, and 0.018 without."}}, "optB88-vdW": {"outcomes": {"50 to 550 °C": "no growth of Ru, with solid C favoured", "575 to 650 °C": "self-limited growth, with solid C favoured"}, "°C": [100, 150, 200, 250, 300, 350, 400], "Ru in a cycle": [0, 0, 0, 0, 0, 0.0084, 0.017], "Ru from the precursor alone, with no sink for its carbon": [0, 0, 0, 0, 0, 0, 0], "Ru from the precursor alone, if its residues can form solids, and its carbon graphite, with no barrier": [0, 0, 0, 0, 0.01, 4.5, 5.7], "C left in broken ligands by its first dose": [12, 17, 17, 18, 18, 18, 18], "at_400_°C_where_the_cycles_give_no_growth": {"left_on_each_nm2": {"CCHCHC*": 4.4, "C2*": 0.099}, "most_limiting_step": "CH3* + H* → CH4*, in the dose and purge of H2. Its barrier on the bare face is 1.12 eV. Made ten times faster both ways, it raises the growth a few cycles later from 0.017 to 0.092, the most of 16 tried that pile up no residue. Over the last 20 of 200 more cycles the mean growth is 0.092 with that haste, and 0.017 without."}}, "RPBE": {"outcomes": {"50 to 100 °C": "no growth of Ru", "125 °C": "no growth of Ru, with solid C favoured", "150 to 175 °C": "no growth of Ru", "200 to 525 °C": "no growth of Ru, with solid C favoured", "550 to 650 °C": "no growth of Ru"}, "°C": [100, 150, 200, 250, 300, 350, 400], "Ru in a cycle": [0, 0, 0, 0, 0, 0, 0], "Ru from the precursor alone, with no sink for its carbon": [0, 0, 0, 0, 0, 0, 0], "Ru from the precursor alone, if its residues can form solids, and its carbon graphite, with no barrier": [0.018, 0.014, 0.012, 0.012, 0.013, 0.011, 0.011], "C left in broken ligands by its first dose": [6.4, 6.3, 7.6, 7.2, 4.8, 3.4, 3.2], "at_400_°C_where_the_cycles_give_no_growth": {"left_on_each_nm2": {"C*": 4.5}, "most_limiting_step": "None was found within a few cycles, but making CH3* + H* → CH4* ten times faster both ways helps later. Over the last 20 of 200 more cycles the mean growth is 0.0057 with that haste, and 0.0033 without. No other step was followed so long."}}, "rev-vdW-DF2, if every adsorbate crowds every other": {"50 to 625 °C": "no growth of Ru, with solid C favoured", "650 °C": "self-limited growth, with solid C favoured"}}, "one_simulated_cycle": {"about": "Cycle 9 of rev-vdW-DF2's simulation at 625 °C, on each nm². Only the largest amounts are given.", "doses": [{"dose": "Ru(C2H5)Cp(CO)2", "gases_given_off_less_taken_up": {"CO(g)": 0.39, "H2(g)": 0.28, "Ru(C2H5)Cp(CO)2(g)": -0.2, "C2H4(g)": 0.19, "C2H2(g)": 0.059}, "left_after_its_purge": {"C2*": 6.6, "CCHCHC*": 0.47, "C*": 0.28}}, {"dose": "H2", "gases_given_off_less_taken_up": {"H2(g)": -0.4, "C2H2(g)": 0.31, "CH4(g)": 0.1, "C2H4(g)": 0.067, "CH3(g)": 0.0085}, "left_after_its_purge": {"C2*": 6.5, "C*": 0.73, "CCHCHC*": 0.21}}]}, "simulated_window_up_to_400_°C": {"rev-vdW-DF2": "none", "r²SCAN+rVV10": "none", "optB88-vdW": "none", "RPBE": "none", "agreement": "No functional has one.", "rev-vdW-DF2, if every adsorbate crowds every other": "none"}}